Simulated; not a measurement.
{"kind": "a ferroelectric domain wall's energy and its barrier to moving", "material": "ZrO₂", "phase": "the polar orthorhombic phase (Pca2₁), with its long axis a, its polar and spacer layers of oxygen stacked along b, and its polar axis c. Its non-polar parent is taken as the cubic fluorite", "condition": "a bulk crystal strained across its polar axis, by 0% along a and +1.5% along b, with c relaxed, as in a film", "wall": "180° wall on (100), with the tetragonal pattern reversed and the polar layers in register", "domains": "B is A under the operation (a,b,−c) about a cation's site of the cubic fluorite. The tetragonal pattern is the oxygen columns' alternating shift along a.", "route": "As the wall moves, the threefold oxygens pass through the cations' plane, into the next tetrahedron along c.", "method": "Plane-wave PAW DFT at 0 K, with no applied field and no zero-point energy, in our DFT code, whose builds are named with the runs below. The main method is r²SCAN+rVV10, on whose forces the structures were relaxed. The periodic cell has 120 sites and two walls, and is 53 Å long. Its first two vectors are the single domain's, and its third was free, under that domain's own stress, so that the energies are enthalpies. The two domains were joined at a plane and relaxed, from 1 start. The learned potential PET-MAD then relaxed 15 shaken or shifted copies of one wall, and DFT tried 3 of the other forms that it found. The step is a climbing elastic band of 7 images, on which one wall moves by 2.64 Å to its next like place, everywhere at once. PET-MAD relaxed 4 starting paths, and DFT 1 of them, with steps that the potential proposed. For those starts and steps, a rough term for long-range electric fields was added to the potential. All that was done again in r²SCAN and PBEsol, each from its own relaxed crystal. The values in LDA and HSE06 are single points on the main method's structures, stretched to each one's own lattice, which tend to agree better than separate relaxations would. Our DFT code's energies are on a 4×4×1 k-mesh through Γ, where the relaxations had it shifted, at a cutoff of 540 eV (510 in HSE06). Its search for lower electronic states was on for each of those points, which were closed shells, without spin. A real wall moves far more easily, by small nuclei and with the help of heat.", "numerical_checks": "In a few early wurtzites and PbTiO₃, VASP's wall energies and barriers on the same structures lay within 3% of these. In 19 walls a search three times as wide changed no energy by over 0.1%, and lowered no barrier by over 3.4 mJ/m² (7%). In short cells of 17 wurtzites and PbTiO₃ the RPA's wall energies lay 3 to 14% over r²SCAN's, and its barriers within 9%. In AgI, CuI and CuBr its energies were 25 to 290% higher, and its barriers up to 41%. In nine fluorites its energies lay within 3%, but for the Pbca wall's, which were about 10 mJ/m² (35 to 71%) lower, and its barriers were up to 54% higher. In longer cells GaN's values moved by under 1%, and the energy and barrier of PbTiO₃'s 90° wall by 1.5 and 11%.", "series": ["The 180° wall on (100), with the tetragonal pattern reversed and the polar layers in register, moving so that the threefold oxygens pass through the cations' plane, into the next tetrahedron along c, in bulk ZrO₂ that is strained across its polar axis, changing the strain along b"], "lab_check": "No measured wall energy, barrier or binding energy was found for HfO₂ or ZrO₂, so these values are unchecked. Of the first twelve 180° walls calculated in Hf₀.₅Zr₀.₅O₂, the main method's lowest is the one that is locally Pbca, which is the one that has been imaged (PMC8814215). That is a weak test, since earlier calculations agree. A preprint's line scans find more La at two of HfO₂'s walls than in the domains (arXiv:2603.15041), and our mark, set beforehand, was that La paired with a vacancy binds by over 0.05 eV at more than half of the walls. It does so at four of the six that were calculated, one of them by only 0.07 eV, and the other two give no binding, since the vacancy hops. That too is weak, as it tests only a sign, and our rule for telling a hop was settled after those runs.", "wall_energy_mJ_per_m2": {"r²SCAN+rVV10": 262.5, "r²SCAN": 291.9, "PBEsol": 259.5, "LDA": 255.5, "HSE06": 320.0}, "energy_of_the_higher_form_that_the_plain_join_relaxed_to_mJ_per_m2": {"r²SCAN+rVV10": 271.3, "LDA": 267.8, "HSE06": 322.8}, "barrier_to_one_step_mJ_per_m2": {"r²SCAN+rVV10": 19.0, "r²SCAN": 13.8, "PBEsol": 21.9, "LDA": 26.5, "HSE06": 20.4}, "agreement": "The methods agree on the sign of the wall's energy, and span 20% of the largest value. The methods agree on the sign of the barrier, and span 48% of the largest value.", "frame": "The wall lies in the xy plane, with the domain A above it and B below, and a step moves it upwards, so that B grows. From the non-polar parent, A's cations are shifted against its anions towards +x, and B's towards −x, and at a 90° wall both towards +z as well. A row is a line of atoms along x.", "in_r²SCAN+rVV10": {"single_domain": {"lattice_Å": {"a": 5.271, "b": 5.136, "c": 5.057}, "tensile_stress_GPa": {"a": 1.6, "b": 5.2, "c": 0.0}, "change_of_polarisation_as_the_wall_passes_by_Berry_phases_µC_per_cm2": 134.4}, "expansion_across_the_wall_pm": -7, "offset_of_A's_cation_lattice_from_B's_along_x_and_y_pm": [-19, 0], "rows_across_the_wall": {"columns": "element, height above the wall (Å), shift along x (Å) from the middle of its four cations in the cubic parent", "rows": ["O -7.9 0.564", "O -7.9 0.008", "O -5.3 0.580", "O -5.3 0.006", "O -2.6 0.656", "O -2.6 -0.011", "O 0.0 1.264", "O 0.0 0.000", "O 2.6 -0.656", "O 2.6 0.011", "O 5.3 -0.580", "O 5.3 -0.006", "O 7.9 -0.564", "O 7.9 -0.008"]}, "bonds_and_charges": {"about": "An ion's neighbours are the counter-ions within 1.27 times the mean of its three shortest bonds.", "in_a_domain": {"Zr": {"ions_by_number_of_neighbours": {"7": 4}, "shortest_mean_longest_bond_Å": [2.048, 2.167, 2.269], "least_and_most_Bader_charge": [2.69, 2.69]}, "O": {"least_and_most_Bader_charge": [-1.35, -1.34]}}, "within_2.9_Å_of_the_wall": {"O": {"least_and_most_Bader_charge": [-1.36, -1.32]}, "Zr": {"ions_by_number_of_neighbours": {"7": 4}, "shortest_mean_longest_bond_Å": [2.036, 2.179, 2.364], "least_and_most_Bader_charge": [2.68, 2.68]}}, "the_same_at_the_top_of_the_step": {"Zr": {"ions_by_number_of_neighbours": {"6": 1, "7": 3}, "shortest_mean_longest_bond_Å": [2.022, 2.168, 2.325], "least_and_most_Bader_charge": [2.68, 2.69]}, "O": {"least_and_most_Bader_charge": [-1.35, -1.32]}}}, "step": {"wall's_area_in_the_cell_Å2": 26.0, "images'_energies_meV": [0, 11, 27, 31, 20, 31, 26, 10, 0], "share_of_the_step's_dipole_by_formal_charges": [0.0, 0.12, 0.22, 0.29, 0.5, 0.71, 0.79, 0.89, 1.0], "furthest_move": "O, by 0.71 Å", "order": "The cell's 2 moving rows go partly out of step.", "field_that_would_tilt_every_image_below_the_start_to_first_order_MV_per_cm": 2.1}}, "in_r²SCAN": {"lattice_Å": {"a": 5.286, "b": 5.148, "c": 5.072}, "tensile_stress_GPa": {"a": 1.4, "b": 5.2, "c": 0.0}, "change_of_polarisation_as_the_wall_passes_by_Berry_phases_µC_per_cm2": 137.9}, "in_PBEsol": {"lattice_Å": {"a": 5.256, "b": 5.126, "c": 5.044}, "tensile_stress_GPa": {"a": 1.5, "b": 5.0, "c": 0.0}, "change_of_polarisation_as_the_wall_passes_by_Berry_phases_µC_per_cm2": 134.2}, "band_edges": {"about": "On the k-mesh, with the potentials lined up in the middles of the domains.", "r²SCAN+rVV10": {"gap_of_a_single_domain_eV": 4.391, "gap_of_the_cell_with_walls_eV": 4.125, "shifts_of_its_valence_and_conduction_edges_eV": [0.18, -0.09]}, "HSE06": {"gap_of_a_single_domain_eV": 5.529, "gap_of_the_cell_with_walls_eV": 5.245, "shifts_of_its_valence_and_conduction_edges_eV": [0.18, -0.11]}}, "structure_in_r²SCAN+rVV10": {"about": "The atoms within 5.5 Å of the plane where the domains were joined, in Å.", "cell": [[5.057, 0.0, 0.0], [0.0, 5.136, 0.0], [-0.073, -0.082, 52.581]], "atoms": ["Zr 0.099 -0.098 -5.074", "Zr 2.618 2.647 -5.394", "O 1.347 3.619 -3.870", "O 3.877 3.681 -4.002", "O -0.472 0.861 -3.216", "O 1.973 0.877 -4.568", "Zr 0.111 2.664 -2.459", "Zr 2.608 -0.081 -2.775", "O 1.258 4.252 -1.308", "O 3.786 3.923 -1.309", "O 0.246 1.791 -0.570", "O 2.268 1.790 -2.047", "Zr -0.093 -0.080 0.159", "Zr 2.403 2.664 -0.158", "O 1.168 3.619 1.253", "O 3.695 3.681 1.385", "O 0.542 0.877 1.952", "O 2.987 0.861 0.599", "Zr -0.103 2.647 2.777", "Zr 2.416 -0.098 2.457", "O 1.152 4.037 3.851", "O 3.680 4.025 4.028", "O 0.586 1.641 4.556", "O 3.099 1.647 3.283", "Zr -0.103 -0.093 5.408", "Zr 2.421 2.643 5.089"]}, "run_times": ["r²SCAN+rVV10 relaxation of the unit cell in our DFT code, with starts or steps proposed by the learned potential PET-MAD, and its Berry phases, 2 runs (12 atoms): 42 to 47 s each on 8 vCPUs (AMD EPYC).", "r²SCAN+rVV10 relaxations and elastic bands of a clean wall in our DFT code, with starts or steps proposed by the learned potential PET-MAD and a rough term for long-range fields (120 atoms): 2,041 s on 16 vCPUs (AMD EPYC).", "r²SCAN+rVV10 single points in our DFT code, with a search for lower electronic states (120 atoms): 828 s on 16 vCPUs (AMD EPYC).", "LDA relaxation of the unit cell in our DFT code, with starts or steps proposed by the learned potential PET-MAD, and its Berry phases, 2 runs (12 atoms): 42 to 88 s each on 8 vCPUs (AMD EPYC, Intel Xeon).", "LDA single points in our DFT code, with a search for lower electronic states (120 atoms): 294 s on 16 vCPUs (Intel Xeon).", "HSE06 relaxation of the unit cell in our DFT code, with starts or steps proposed by the learned potential PET-MAD, 2 runs (12 atoms): 51 to 194 s each on 8 vCPUs (AMD EPYC, Intel Xeon).", "HSE06 single points in our DFT code, with a search for lower electronic states (120 atoms): 6,167 s on 32 vCPUs (AMD EPYC 9755).", "r²SCAN relaxation of the unit cell in our DFT code, with starts or steps proposed by the learned potential PET-MAD, and its Berry phases, 2 runs (12 atoms): 49 to 55 s each on 8 vCPUs (AMD EPYC).", "r²SCAN relaxations and elastic bands of a clean wall in our DFT code, with starts or steps proposed by the learned potential PET-MAD and a rough term for long-range fields (120 atoms): 2,672 s on 16 vCPUs (Intel Xeon).", "r²SCAN single points in our DFT code, with a search for lower electronic states (120 atoms): 1,184 s on 16 vCPUs (Intel Xeon).", "PBEsol relaxation of the unit cell in our DFT code, with starts or steps proposed by the learned potential PET-MAD, and its Berry phases, 2 runs (12 atoms): 51 to 142 s each on 8 vCPUs (AMD EPYC, Intel Xeon).", "PBEsol relaxations and elastic bands of a clean wall in our DFT code, with starts or steps proposed by the learned potential PET-MAD and a rough term for long-range fields (120 atoms): 3,641 s on 16 vCPUs (Intel Xeon Platinum 8375C).", "PBEsol single points in our DFT code, with a search for lower electronic states (120 atoms): 557 s on 16 vCPUs (Intel Xeon)."]}